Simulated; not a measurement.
{"formula": "RbRhUSe3", "space_group": "Cmcm", "property": "relaxed structure and formation energy", "method": {"name": "r²SCAN+rVV10", "program": "dft", "known_error": "On compounds of Pa to Cm in our tests, with or without rVV10, it missed over 50 measured formation enthalpies by 0.07 to 0.08 eV per atom and 147 volumes by 2.2% on average. Its competing phases and elements may have used any of our builds. Put on one zero, their energies agreed within 0.13 meV per atom in nine of ten, but about one magnetic run in fifty ended in another state."}, "notes": ["A learned potential took the relaxation's first steps, and DFT finished it. No distortion of lower symmetry was looked for, except any that an order of spins or orbitals brings, so the crystal may be unstable against one.", "The values with spin–orbit coupling rest on a further run, with no atom moved and the spins started along c. All the others leave it out. With Pa to Cm we haven't tested the coupling's effect on the formation energy against measurement, and it can differ much between functionals and between programs.", "The hull is built from a list of measured and predicted phases of these elements, in the same method. Most of those were relaxed by a learned potential and then loosely by DFT, which in a few left the potential's cell as it was.", "In our tests the cohesive energies of 22 transition metals missed by 0.4 eV per atom on average, and a compound carries its elements' errors in proportion.", "In our tests the cohesive energies of Th to Cm missed by up to 1 eV per atom.", "The states at the Fermi level are averaged over about 0.1 eV.", "A label such as Se1 counts that element's sites, in the structure's order.", "The formation energy is relative to bcc Rb, fcc Rh, α-U and trigonal Se.", "Our list of phases has no other structure of this formula, so none was compared.", "A partly filled 5f shell has several states in r²SCAN, and a calculation can end in one that is up to 0.1 eV per atom above the lowest, with another gap and another ranking of the magnetic orders.", "The moments on uranium are the spins alone, without the orbital moment, which opposes the spin and is usually as large or larger. The real moments on uranium, and their order, may be quite different, or they may vanish.", "Uranium has no stable isotope, so this crystal is radioactive.", "r²SCAN puts the filled 5f levels of uranium too high and the empty ones too low, which can close a gap.", "r²SCAN+rVV10 can give a metal moments that are too large, or that the real one lacks, and can choose the wrong order."], "caution": "Some of these results are doubtful; see the notes after them.", "values": {"formation_energy_eV_per_atom": -1.213, "energy_above_hull_meV_per_atom": 39, "cohesive_energy_eV_per_atom": 4.67, "band_gap_eV": 0.0, "states_at_fermi_level_per_eV_per_atom": 0.35, "unenhanced_sommerfeld_coefficient_mJ_per_K2_per_mol_of_atoms": 0.83, "density_g_per_cm3": 7.05, "volume_Å3_per_atom": 26.05, "magnetic_order": "antiferromagnetic", "kind_of_order_is_decided_in_this_method": false, "net_moment_μB_per_formula_unit": 0.0, "formation_energy_with_spin_orbit_eV_per_atom": -1.223, "band_gap_with_spin_orbit_eV": 0.0, "states_at_fermi_level_with_spin_orbit_per_eV_per_atom": 0.39, "dimensions_of_bonding": 3, "is_polar": false, "nearest_neighbours_Å": {"Rh–Se": 2.44, "U–Se": 2.81, "Rb–Se": 3.4}, "neighbours": {"Rb": "8 Se (2 at 3.40, 4 at 3.42 and 2 at 3.70 Å)", "Rh": "4 Se (2 at 2.44 and 2 at 2.53 Å) and 4 U at 3.26 Å [RhSe₄ tetrahedron, angles 103 to 112°]", "U": "6 Se (2 at 2.81 and 4 at 2.83 Å) and 4 Rh at 3.26 Å [USe₆ octahedron, angles 85 to 95°]", "Se1": "2 Rh at 2.44 Å (103° apart), 2 U at 2.81 Å and 2 Rb at 3.40 Å", "Se2": "1 Rh at 2.53 Å, 2 U at 2.83 Å and 3 Rb (2 at 3.42 and 1 at 3.70 Å)"}, "shortest_distances_of_other_pairs_Å": {"Rb–Rb": 3.82, "Rh–Rh": 3.82, "U–U": 3.82}, "lowest_mixture_of_other_formulas": [{"formula": "Rb2U2Se5", "space_group": "Cmce", "share_of_atoms": 0.75, "formation_energy_eV_per_atom": -1.573, "structure_is_from": "Alexandria"}, {"formula": "Rh2Se3", "space_group": "Pbcn", "share_of_atoms": 0.139, "formation_energy_eV_per_atom": -0.523, "structure_is_from": "the Materials Project"}, {"formula": "Rh", "share_of_atoms": 0.111}], "energy_above_that_mixture_meV_per_atom": 39}, "structure": {"cell": {"a": 3.823, "b": 15.72, "c": 10.404}, "sites": [["Rb", "4c", 0, 0.2544, 0.25], ["Rh", "4c", 0, 0.5293, 0.25], ["U", "4a", 0, 0, 0], ["Se", "4c", 0, 0.933, 0.25], ["Se", "8f", 0, 0.3727, 0.5569]], "relaxed_in": "r²SCAN+rVV10", "before_relaxation": {"source": "a calculated one from the Alexandria database", "space_group": "Cmcm", "cell": {"a": 3.884, "b": 16.03, "c": 10.44}, "sites": [["Rb", "4c", 0, 0.2519, 0.25], ["Rh", "4c", 0, 0.5285, 0.25], ["U", "4a", 0, 0, 0], ["Se", "4c", 0, 0.9346, 0.25], ["Se", "8f", 0, 0.3771, 0.5549]]}}, "notes_on_the_results": {"notes": ["Through its 4 Se, Rh shares edges with 4 U, and corners with 2 Rh (Rh–Se–Rh 103°). Through its 6 Se, U shares edges with 4 Rh and 2 U, and corners with 2 U (U–Se–U 136°). That count leaves out Rb.", "The magnetic order is undecided, since the lowest states are too close to rank with confidence."]}, "run_times": {"relaxation_and_ground_state": ["The learned potential PET-OMat, first guess at the structure, which DFT may not use (12 atoms): 7 s on 4 vCPUs (Intel Xeon).", "r²SCAN+rVV10 single point (12 atoms, 48 k-points, spin-polarised): 2.4 min on 4 vCPUs (Intel Xeon).", "r²SCAN+rVV10 relaxation (12 atoms, 120 k-points, spin-polarised, 7 steps): 2.0 min on 16 vCPUs (AMD EPYC).", "r²SCAN+rVV10 single point (12 atoms, 144 k-points, light settings): 43 s on 4 vCPUs (Intel Xeon).", "r²SCAN+rVV10 single point, 14 runs (spin-polarised): from 13 s (12 atoms, 144 k-points, light settings) to 47 s (24 atoms, 72 k-points, light settings) on 16 vCPUs, summing to 6.4 min.", "r²SCAN+rVV10 single point with band energies (24 atoms, 160 k-points, bands at 108 k-points, spin-polarised): 2.3 min on 16 vCPUs (Intel Xeon).", "r²SCAN+rVV10 single point with density of states (24 atoms, 32 k-points, 256-point k-mesh for the density of states, spin-polarised): 46 s on 16 vCPUs (AMD EPYC).", "r²SCAN+rVV10+SOC single point with density of states (24 atoms, 32 k-points, 256-point k-mesh for the density of states): 3.3 min on 16 vCPUs (Intel Xeon).", "Together these used 4.1 vCPU-hours."]}}